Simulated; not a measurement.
{"material": "amorphous SiO₂/largely crystalline HfO₂ with an oxide layer of 50% Al and 50% W", "family": "dipole layers between amorphous silica and largely crystalline hafnia", "design": {"dopant": "Al", "codopant": "W", "share": 50}, "added_cations_1e14_per_cm2": {"Al": 3.63, "W": 3.63}, "method": "Learned potentials made this structure. NEP89 quenched the two films, and PET-MAD relaxed them, and then, with every mass set to 25 u, melted the middle of the stack at 5000 K, held it at 3200 K for 4.5 ps, cooled it to 1400 K in 9 ps and then to 100 K, and relaxed it. r²SCAN at 500 eV (PAW, Γ point, dipole correction) then relaxed it for up to 12 steps, towards 0.12 eV/Å. Atoms tagged 0 stayed where the potentials put them, and those tagged 2 moved as one body. The undoped stacks' and crystalline oxides' values were calculated beforehand in the DFT code, with the same PAW files. A threshold shift is the vacuum step of a blank, which is the same stack with a layer of HfO₂, less this stack's.", "check_against_measurements": "This method missed its check: for six elements, differences between mean shifts were 0.32 V off, where 0.25 was allowed and predicting no change gives 0.44. That supports a large change's direction, and not its size. The other quantities are unchecked. Measured with Al alone, in other stacks: +40 mV for each 10¹⁴/cm² (Suarez-Segovia et al., IEEE Electron Device Letters), and +0.12 V for 0.56 nm of its oxide (Zheng et al., IEEE Transactions on Electron Devices, 2022). No measured shift was compared for W.", "limits": "There is no silicon channel, gate metal or fixed charge, and the layer was put at the interface by hand. The potentials have no explicit long-range electrostatics. PET-MAD's energies favour large dipoles more than r²SCAN's do, so it probably exaggerates differences between layers. The slab's free faces can set its gap. The melt's height is fixed by an assumed volume for each oxide, which the added thickness mostly repeats.", "note": "This is one small glass. Its step scatters from glass to glass by 0.6 to 1.2 V, depending on the layer, so only the mean of many is a prediction. A state's shares are as the DFT code divides it among the atoms, and another division would give other shares.", "zero_of_the_shifts": "The blank only adds HfO₂ to HfO₂, which should shift nothing, yet its vacuum step lies 0.26 ± 0.05 V from that of the stack with no layer, for an unknown cause. So the zero of these shifts is unsure by about that much, and those from the blank were mostly more negative than the measured ones.", "threshold_shift_of_all_cells_V": {"mean": 0.095, "standard_error": 0.073, "cells": 124, "mean_from_the_stack_with_no_layer": 0.362}, "r2SCAN": {"vacuum_step_hafnia_less_silica_eV": -1.644, "slab_gap_eV": 2.516, "highest_filled_state_shares": {"O": 0.95, "Si": 0.0, "Hf": 0.05, "W": 0.0, "Al": 0.0}, "lowest_empty_state_shares": {"O": 0.38, "Si": 0.0, "Hf": 0.04, "W": 0.57, "Al": 0.01}, "threshold_shift_V": 0.144, "largest_force_left_eV_per_angstrom": 0.036, "dopants": {"Al": {"effective_coordination_number": 4.16, "oxygen_bond_angstrom": 1.812, "share_of_its_oxygens_on_Si": 0.35, "share_of_its_oxygens_on_Hf": 0.47}, "W": {"effective_coordination_number": 4.21, "oxygen_bond_angstrom": 1.823, "share_of_its_oxygens_on_Si": 0.12, "share_of_its_oxygens_on_Hf": 0.47}}, "Si_O_Si_bridges": 41, "oxygens_on_one_Si": 14, "O_O_bonds": 0}, "structure_from_the_learned_potentials": {"cell_angstrom": [10.5, 10.5, 30.0], "elements": "O Si O O O O Si O O O Si O O O Si O O Si O Si O Si O O O Si O Si Si O Si Si O O O O Si O O O O O Si O O O O O Si Si Si Si O O O O O O O O Si O O Si Si Si O O Si O Si O O Hf O Hf Hf Hf Hf O Hf O Hf Hf O O Hf O Hf O Hf O Hf O O Hf O O O Hf O Hf O O O O O O O O O O Hf O O O O O O O O O O O Hf Hf Hf O Hf O O Hf O O O O Hf O Hf O Hf O O O O O W W Al Al O W O O Al Al O O O O O O O W O O O O O O", "tags": "01010000100110100100010101110100001000111101111011010101101111101001001111221122122112121211222211111221222112212122211112221221111212111222212111111111111111111111111111", "positions_angstrom": [[2.121, 7.28, 5.374], [8.054, 7.436, 11.46], [10.264, 1.556, 8.109], [7.274, 2.983, 16.796], [2.691, 8.242, 7.864], [8.355, 8.876, 6.929], [4.831, 10.38, 6.258], [0.05, 10.174, 6.148], [7.476, 0.154, 12.207], [6.27, 8.581, 8.497], [0.687, 0.964, 6.886], [1.652, 7.309, 10.017], [1.587, 2.745, 9.923], [10.127, 7.461, 5.745], [1.23, 10.365, 13.175], [0.096, 8.623, 8.161], [5.405, 4.219, 6.524], [5.694, 7.152, 9.436], [1.073, 3.748, 7.714], [0.381, 2.865, 8.868], [3.674, 9.359, 5.68], [8.84, 2.746, 10.969], [3.021, 3.514, 5.851], [9.279, 3.685, 12.245], [0.8, 4.905, 5.39], [3.863, 8.991, 15.76], [4.531, 4.036, 14.714], [6.02, 3.049, 17.917], [0.868, 6.426, 5.958], [6.926, 2.008, 13.914], [1.425, 3.586, 6.139], [3.498, 0.993, 8.481], [4.831, 1.484, 5.784], [4.603, 10.494, 7.85], [2.175, 5.342, 15.208], [6.742, 6.724, 6.767], [9.913, 8.779, 6.699], [4.023, 2.496, 8.083], [3.541, 0.854, 10.062], [1.062, 1.152, 14.226], [8.762, 8.842, 10.962], [7.222, 2.573, 11.24], [6.857, 8.356, 7.011], [4.33, 7.451, 10.284], [6.953, 6.92, 10.393], [9.532, 3.436, 9.652], [5.049, 1.222, 12.178], [1.055, 6.288, 7.577], [2.964, 6.679, 10.797], [6.622, 1.536, 12.36], [1.317, 7.613, 8.467], [10.083, 5.12, 12.196], [0.813, 2.128, 5.736], [0.953, 4.692, 11.459], [2.126, 0.716, 7.628], [1.66, 8.978, 13.785], [2.429, 0.399, 12.248], [6.137, 9.443, 6.015], [9.369, 1.192, 10.84], [3.137, 5.105, 10.357], [3.539, 1.365, 11.592], [2.289, 4.356, 18.746], [2.571, 7.926, 15.924], [5.452, 5.758, 7.138], [8.961, 10.314, 11.627], [3.242, 7.932, 6.346], [4.287, 6.706, 6.531], [4.762, 8.62, 14.448], [4.372, 2.923, 6.54], [5.309, 5.519, 8.744], [2.223, 3.888, 10.906], [9.167, 6.248, 11.46], [6.246, 9.658, 19.117], [7.724, 0.672, 19.37], [2.512, 3.32, 22.605], [4.263, 4.734, 23.09], [1.597, 6.996, 14.043], [9.377, 3.122, 20.504], [4.262, 9.981, 23.104], [6.017, 5.846, 22.81], [4.251, 5.634, 19.146], [9.511, 3.316, 22.609], [0.762, 4.731, 23.09], [0.78, 5.645, 19.147], [10.191, 7.72, 15.161], [2.512, 0.594, 22.808], [9.45, 8.564, 20.583], [4.261, 8.607, 24.576], [2.567, 8.351, 20.51], [7.758, 3.358, 24.563], [6.671, 8.623, 17.501], [0.873, 9.712, 20.955], [9.513, 2.065, 24.192], [2.512, 8.568, 22.62], [4.259, 3.362, 24.561], [0.764, 9.979, 23.104], [9.522, 9.975, 19.135], [5.968, 7.009, 18.912], [7.739, 9.732, 21.026], [7.638, 5.789, 19.384], [9.154, 1.426, 15.464], [7.764, 4.732, 23.094], [0.762, 6.166, 24.621], [8.103, 1.777, 20.931], [4.263, 0.923, 24.621], [6.01, 3.321, 22.606], [6.01, 8.569, 22.621], [9.098, 2.218, 18.591], [7.973, 4.607, 20.915], [0.763, 0.921, 24.622], [0.765, 3.36, 24.561], [8.404, 7.422, 18.036], [2.513, 7.312, 24.2], [6.16, 4.518, 18.651], [7.768, 6.165, 24.624], [9.512, 0.588, 22.813], [6.015, 0.594, 22.81], [0.766, 4.457, 20.84], [4.022, 4.34, 20.686], [1.974, 9.234, 18.667], [0.492, 7.197, 20.362], [9.514, 5.844, 22.806], [9.511, 8.565, 22.619], [4.262, 6.167, 24.62], [5.867, 8.389, 20.6], [7.761, 9.979, 23.106], [6.013, 2.069, 24.191], [7.835, 7.279, 20.662], [2.422, 3.103, 20.315], [4.207, 7.071, 20.666], [0.331, 6.9, 17.457], [2.513, 2.07, 24.19], [2.546, 6.856, 18.821], [2.511, 5.846, 22.805], [0.68, 1.948, 20.471], [5.443, 1.161, 16.074], [0.871, 0.403, 19.193], [7.763, 0.92, 24.626], [9.514, 7.312, 24.2], [0.763, 8.607, 24.576], [6.014, 7.315, 24.202], [4.152, 9.584, 20.926], [7.758, 8.606, 24.577], [4.148, 5.51, 17.067], [0.65, 0.583, 17.101], [2.395, 2.558, 16.123], [3.41, 4.267, 15.962], [7.089, 1.039, 15.544], [8.953, 3.534, 17.332], [6.492, 8.38, 14.191], [0.073, 5.808, 13.554], [9.125, 6.946, 16.318], [7.07, 10.001, 14.65], [7.441, 7.664, 15.689], [3.478, 1.44, 17.123], [1.857, 7.883, 17.515], [3.277, 10.434, 16.195], [10.216, 10.173, 12.637], [3.127, 2.924, 11.847], [2.682, 6.794, 12.39], [2.679, 1.526, 18.827], [4.843, 8.541, 16.975], [4.477, 2.989, 17.36], [0.389, 1.746, 15.811], [7.596, 10.471, 17.119], [7.3, 7.661, 12.872], [0.005, 3.395, 16.464], [9.377, 4.764, 18.701], [8.829, 5.23, 16.183], [6.159, 1.835, 18.912]]}, "structure_after_r2SCAN": {"cell_angstrom": [10.5, 10.5, 30.0], "elements": "O Si O O O O Si O O O Si O O O Si O O Si O Si O Si O O O Si O Si Si O Si Si O O O O Si O O O O O Si O O O O O Si Si Si Si O O O O O O O O Si O O Si Si Si O O Si O Si O O Hf O Hf Hf Hf Hf O Hf O Hf Hf O O Hf O Hf O Hf O Hf O O Hf O O O Hf O Hf O O O O O O O O O O Hf O O O O O O O O O O O Hf Hf Hf O Hf O O Hf O O O O Hf O Hf O Hf O O O O O W W Al Al O W O O Al Al O O O O O O O W O O O O O O", "tags": "01010000100110100100010101110100001000111101111011010101101111101001001111221122122112121211222211111221222112212122211112221221111212111222212111111111111111111111111111", "positions_angstrom": [[2.121, 7.28, 5.374], [8.141, 7.359, 11.445], [10.264, 1.556, 8.109], [7.457, 2.767, 16.834], [2.691, 8.242, 7.864], [8.355, 8.876, 6.929], [4.831, 10.38, 6.258], [0.05, 10.174, 6.148], [7.535, 0.055, 12.188], [6.27, 8.581, 8.497], [0.687, 0.964, 6.886], [1.678, 7.276, 10.011], [1.607, 2.708, 9.899], [10.127, 7.461, 5.745], [1.326, 10.253, 13.19], [0.096, 8.623, 8.161], [5.405, 4.219, 6.524], [5.724, 7.142, 9.438], [1.073, 3.748, 7.714], [0.381, 2.865, 8.868], [3.674, 9.359, 5.68], [8.902, 2.682, 11.016], [3.021, 3.514, 5.851], [9.373, 3.609, 12.288], [0.8, 4.905, 5.39], [4.049, 8.791, 15.861], [4.748, 3.834, 14.767], [6.212, 2.811, 17.957], [0.868, 6.426, 5.958], [7.052, 1.822, 13.974], [1.425, 3.586, 6.139], [3.498, 0.993, 8.481], [4.831, 1.484, 5.784], [4.603, 10.494, 7.85], [2.384, 5.144, 15.162], [6.742, 6.724, 6.767], [9.913, 8.779, 6.699], [4.023, 2.496, 8.083], [3.582, 0.832, 10.063], [1.22, 1.009, 14.287], [8.876, 8.765, 10.984], [7.291, 2.511, 11.32], [6.857, 8.356, 7.011], [4.36, 7.423, 10.288], [7.004, 6.916, 10.378], [9.546, 3.404, 9.69], [5.11, 1.174, 12.215], [1.055, 6.288, 7.577], [2.998, 6.627, 10.767], [6.696, 1.437, 12.402], [1.317, 7.613, 8.467], [10.154, 5.053, 12.199], [0.813, 2.128, 5.736], [1.018, 4.64, 11.453], [2.126, 0.716, 7.628], [1.726, 8.849, 13.789], [2.515, 0.308, 12.26], [6.137, 9.443, 6.015], [9.438, 1.134, 10.872], [3.172, 5.055, 10.318], [3.603, 1.306, 11.603], [2.492, 4.092, 18.802], [2.736, 7.737, 15.951], [5.452, 5.758, 7.138], [9.043, 10.243, 11.645], [3.242, 7.932, 6.346], [4.287, 6.706, 6.531], [4.995, 8.459, 14.58], [4.372, 2.923, 6.54], [5.309, 5.519, 8.744], [2.274, 3.832, 10.881], [9.236, 6.152, 11.43], [6.473, 9.389, 19.186], [7.92, 0.424, 19.413], [2.723, 3.018, 22.664], [4.473, 4.432, 23.15], [1.731, 6.863, 14.057], [9.578, 2.846, 20.557], [4.473, 9.68, 23.164], [6.227, 5.544, 22.87], [4.456, 5.36, 19.198], [9.722, 3.014, 22.668], [0.973, 4.43, 23.15], [0.98, 5.381, 19.2], [10.368, 7.573, 15.27], [2.723, 0.292, 22.868], [9.656, 8.319, 20.637], [4.472, 8.306, 24.636], [2.786, 8.075, 20.566], [7.969, 3.057, 24.623], [6.826, 8.377, 17.549], [1.089, 9.441, 21.012], [9.724, 1.764, 24.252], [2.722, 8.266, 22.68], [4.469, 3.06, 24.621], [0.974, 9.678, 23.164], [9.736, 9.755, 19.194], [6.18, 6.752, 18.964], [7.951, 9.457, 21.081], [7.852, 5.524, 19.455], [9.34, 1.267, 15.553], [7.975, 4.43, 23.154], [0.972, 5.864, 24.681], [8.316, 1.496, 20.986], [4.474, 0.621, 24.681], [6.22, 3.02, 22.666], [6.22, 8.268, 22.681], [9.25, 2.017, 18.635], [8.173, 4.328, 20.97], [0.974, 0.62, 24.682], [0.976, 3.059, 24.621], [8.615, 7.224, 18.099], [2.723, 7.011, 24.26], [6.355, 4.269, 18.708], [7.978, 5.864, 24.684], [9.723, 0.287, 22.873], [6.225, 0.292, 22.87], [0.976, 4.191, 20.898], [4.228, 4.066, 20.743], [2.179, 8.961, 18.721], [0.672, 6.93, 20.405], [9.724, 5.542, 22.866], [9.721, 8.264, 22.679], [4.473, 5.865, 24.68], [6.088, 8.108, 20.656], [7.972, 9.678, 23.166], [6.223, 1.768, 24.251], [8.047, 7.008, 20.723], [2.622, 2.845, 20.373], [4.419, 6.786, 20.714], [0.54, 6.631, 17.505], [2.724, 1.769, 24.25], [2.747, 6.59, 18.881], [2.722, 5.544, 22.865], [0.88, 1.683, 20.507], [5.646, 0.92, 16.124], [1.101, 0.132, 19.246], [7.973, 0.619, 24.686], [9.725, 7.01, 24.26], [0.973, 8.306, 24.636], [6.225, 7.013, 24.261], [4.362, 9.298, 20.98], [7.968, 8.304, 24.637], [4.304, 5.304, 17.104], [0.84, 0.375, 17.163], [2.591, 2.36, 16.168], [3.587, 4.074, 15.976], [7.296, 0.837, 15.587], [9.136, 3.335, 17.369], [6.712, 8.215, 14.258], [0.164, 5.739, 13.56], [9.318, 6.738, 16.392], [7.348, 9.821, 14.656], [7.623, 7.452, 15.747], [3.687, 1.241, 17.168], [2.066, 7.615, 17.567], [3.458, 10.236, 16.267], [10.3, 10.131, 12.667], [3.164, 2.862, 11.835], [2.751, 6.703, 12.374], [2.895, 1.282, 18.874], [4.961, 8.31, 17.121], [4.674, 2.785, 17.399], [0.59, 1.566, 15.898], [7.765, 10.224, 17.156], [7.443, 7.533, 12.887], [0.232, 3.209, 16.58], [9.575, 4.542, 18.762], [9.015, 5.012, 16.243], [6.35, 1.585, 18.942]]}, "run_times": ["melt and quench of 2 cells with the learned potential PET-MAD, 64 runs (170 atoms): 2,884 to 5,459 s each on 4 vCPUs (AMD EPYC).", "r²SCAN relaxation, 127 runs (170 atoms): 126 to 1,342 s each on 16 vCPUs (AMD EPYC, Intel Xeon).", "HSE06 single point, 4 runs (170 atoms): 478 to 1,537 s each on 16 vCPUs (AMD EPYC, Intel Xeon)."]}